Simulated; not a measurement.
{"formula": "C12H12BiCl3N2", "space_group": "P-1", "property": "refractive index and optical absorption", "method": {"name": "r²SCAN+rVV10 by independent particles, moved to HSE06's gap, without excitons, local fields, phonons or spin–orbit coupling", "program": "dft", "known_error": "In our tests on 54 crystals with direct gaps over 1.2 eV, it missed the refractive index measured below the gap by 3% on average, while Abbe numbers were about a quarter too high, and absorption near the edge was often only half the measured."}, "notes": ["Local fields would lower the index and the absorption most for light polarised perpendicular to its chains. If p, d or f levels of Bi form a band edge, spin–orbit coupling mixes them, which can brighten a weak or forbidden transition, though not one that parity forbids, and can shrink the spread between polarisations.", "The onsets share the error of HSE06's gap. In our tests on 56 compounds of Tl, Pb or Bi, HSE06 without spin–orbit coupling missed the measured gap by 0.5 eV on average, and was usually too wide.", "Coordinates of k are in the reciprocal axes of the conventional cell.", "The remaining notes are on the crystal's structure and ground state.", "Without spin–orbit coupling, the gap in r²SCAN+rVV10 of a compound of Pb, Bi or Po can be far wider than the real one, as it is in PbTe and Bi₂Te₃.", "With spin–orbit coupling a gap in r²SCAN+rVV10 is usually too narrow, so it needn't be nearer the real one than the gap without."], "caution": "Some of these results are doubtful; see the notes after them.", "values": {"refractive_index_at_long_wavelengths": 1.83, "electronic_permittivity": 3.36, "refractive_index_at_589_nm": 1.88, "refractive_index_at_589_nm_by_polarisation": {"at 37° from c": 1.75, "at 38° from b": 1.93, "at 57° from a": 1.96}, "birefringence_at_long_wavelengths": 0.191, "birefringence_at_589_nm": 0.209, "abbe_number": 24, "onset_of_direct_absorption_at_1_per_μm_eV": 4.47, "onset_above_band_gap_eV": 0.17, "onset_of_direct_absorption_at_10_per_μm_eV": 5.17, "direct_absorption_at_589_nm_per_μm": 0, "efficiency_of_an_ideal_solar_cell_0.5_μm_thick_by_direct_absorption_percent": 0.0}, "structure": {"cell": {"a": 8.759, "b": 9.207, "c": 10.373, "alpha": 67.97, "beta": 71.17, "gamma": 75.25}, "sites": [["N", "2i", 0.1128, 0.1392, 0.2035], ["N", "2i", 0.2571, 0.2291, 0.7436], ["H", "2i", 0.0384, 0.3182, 0.0334], ["H", "2i", 0.099, 0.4305, 0.6679], ["H", "2i", 0.216, 0.5014, 0.0152], ["H", "2i", 0.199, 0.9749, 0.3743], ["H", "2i", 0.2845, 0.6164, 0.6258], ["H", "2i", 0.2834, 0.5209, 0.3575], ["H", "2i", 0.3868, 0.1384, 0.3657], ["H", "2i", 0.3695, 0.7887, 0.223], ["H", "2i", 0.4173, 0.5516, 0.0974], ["H", "2i", 0.4298, 0.0407, 0.8146], ["H", "2i", 0.4308, 0.3522, 0.406], ["H", "2i", 0.4422, 0.6217, 0.8504], ["C", "2i", 0.1172, 0.284, 0.1054], ["C", "2i", 0.2171, 0.3848, 0.0953], ["C", "2i", 0.2081, 0.0912, 0.2945], ["C", "2i", 0.2171, 0.3868, 0.6925], ["C", "2i", 0.3187, 0.3351, 0.1885], ["C", "2i", 0.3122, 0.1844, 0.2896], ["C", "2i", 0.3218, 0.4897, 0.6683], ["C", "2i", 0.4028, 0.169, 0.7733], ["C", "2i", 0.4089, 0.4653, 0.3233], ["C", "2i", 0.4324, 0.4372, 0.1803], ["C", "2i", 0.4747, 0.4288, 0.6973], ["C", "2i", 0.4862, 0.7357, 0.2481], ["Bi", "2i", 0.0706, 0.0444, 0.7756], ["Cl", "2i", 0.0321, 0.7439, 0.4371], ["Cl", "2i", 0.182, 0.823, 0.0209], ["Cl", "2i", 0.3051, 0.9013, 0.6223]], "relaxed_in": "r²SCAN+rVV10", "starting_structure": "a measured one from the Crystallography Open Database"}, "ground_state": {"method": "r²SCAN+rVV10", "program": "dft", "energy_above_hull_meV_per_atom": 177, "magnetic_order": "none"}, "notes_on_the_results": {"notes": ["Every transition is moved up by 0.79 eV, which makes the least direct gap 4.31 eV, as in HSE06. That is also its band gap.", "The transition across r²SCAN+rVV10's least direct gap, at the zone-boundary point k = (0.5, 0.5, 0), is forbidden or nearly so: its Kane energy 2|p|²/m is under 0.01 eV. The first transition at that point whose mean Kane energy is 1 eV or more lies 1.00 eV higher.", "Some polarisation reaches 1 per μm at 4.41 eV, and at 5.19 eV all of them do, a spread of 0.79 eV. The first polarisation lies at 51° from c and the last at 22° from c, 45° apart.", "Up to 11 eV, the mean ε₂, smoothed by 0.1 eV, has a peak of 6.2 at 5.9 eV.", "Spin–orbit coupling, which is left out, narrows the least direct gap by 0.35 eV, and may move the onsets by as much."]}, "run_times": {"this_property": ["HSE06 single point with band energies (60 atoms, 8 k-points, bands at 4 k-points): 35 s on 32 vCPUs (AMD EPYC).", "r²SCAN+rVV10 single point with independent-particle optics, 2 runs (60 atoms, 36 k-points): 46 s (1 k-point for the optics, 97 empty bands) and 18 min (163 empty bands, k·p interpolation between the k-points) on 16 vCPUs (AMD EPYC).", "Together these used 5.3 vCPU-hours."]}}